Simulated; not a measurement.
{"formula": "CrCoAl5", "space_group": "P4/mmm", "property": "plasma frequency and Fermi velocity", "method": {"name": "r²SCAN", "program": "The DFT code and BoltzTraP2 26.3.1", "known_error": "In our tests on 28 metals, its plasma frequencies missed the measured ones by 13% in the median and were mostly too high, most of all in the magnets Fe and FeSn, at 1.7 and 2.6 times the measured."}, "notes": ["BoltzTraP2 interpolated the bands from 196 irreducible k-points. The sums over the Fermi surface are at 300 K, without spin–orbit coupling. The plasma frequency is Drude's, unscreened. All electrons are taken to have one mean free path λ, which isn't calculated. Correlations that make electrons heavier are left out.", "These are the figures of the magnetic order that is given, and can change much with that order.", "The remaining notes are on the crystal's structure and ground state.", "r²SCAN puts the magnetic metals Cr, Fe and Co too low in energy beside many of their compounds, so one that has been made can seem unstable, most of all where that element is among its competing phases.", "r²SCAN can give a metal moments that are too large, or that the real one lacks, and can choose the wrong order."], "structure": {"cell": {"a": 4.046, "c": 6.332}, "sites": [["Cr", "1a", 0, 0, 0], ["Co", "1b", 0, 0, 0.5], ["Al", "1c", 0.5, 0.5, 0], ["Al", "4i", 0, 0.5, 0.2946]], "relaxed_in": "r²SCAN", "starting_structure": "a calculated one from the Alexandria database"}, "values": {"plasma_frequency_eV": 4.71, "rms_fermi_velocity_1e5_m_per_s": 6.1, "resistivity_times_mean_free_path_1e-16_ohm_m2": 13.9, "lowest_plasma_frequency_eV": 4.01, "highest_plasma_frequency_eV": 5.02, "resistivity_times_mean_free_path_along_best_axis_1e-16_ohm_m2": 12.4, "resistivity_times_mean_free_path_along_worst_axis_1e-16_ohm_m2": 18.6, "spin_polarisation_of_current_percent": 24}, "ground_state": {"method": "r²SCAN", "program": "dft", "energy_above_hull_meV_per_atom": 53, "magnetic_order": "ferromagnetic"}, "notes_on_the_results": {"notes": ["The plasma frequency is 5.02 eV in the ab plane and 4.01 along c, with a root mean square of 4.71.", "The resistivity times λ is 12.4 × 10⁻¹⁶ Ω m² in the ab plane and 18.6 along c, with a harmonic mean of 13.9.", "The mean plasma frequency is 3.71 eV for the majority spin and 2.90 eV for the minority spin, which add in squares. In these sums the two spins have 0.17 and 0.17 states per eV and atom, with root-mean-square velocities of 6.73 and 5.37 × 10⁵ m/s. With one relaxation time, the current's spin polarisation is 24%, in favour of the majority spin."]}, "run_times": {"this_property": ["r²SCAN single point with band energies, 3 runs (7 atoms, 864 k-points, spin-polarised): from 6 s (bands at 196 k-points) to 10 s (bands at 320 k-points) on 16 vCPUs, summing to 25 s.", "BoltzTraP2, band interpolation and Boltzmann transport, 2 runs (7 atoms, 8 bands): 11 s (196 irreducible k-points) and 12 s (75 irreducible k-points) on 4 vCPUs.", "Together these used 8.2 vCPU-minutes."]}}